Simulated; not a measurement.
{"formula": "K5CuSb2", "space_group": "R-3m", "property": "Mössbauer parameters", "of": {"nucleus": "121Sb"}, "method": {"name": "r²SCAN+rVV10", "program": "dft", "known_error": "In our tests its isomer shifts missed 16 measured ones by 0.5 mm/s on average, and its quadrupole couplings missed 83 measured ones of various elements, three of them Sb's, by 10% in the median."}, "notes": ["The parameters are for atoms at rest. Velocities are for the γ ray of 37.13 keV. The coupling is eQVzz, for the ground level's tabulated quadrupole moment Q of −543 mb (Stone, IAEA, INDC(NDS)-0833, 2021).", "The isomer shift is against InSb, from the density at the nucleus by a straight line that is fitted to the measured shifts of 16 sites. In our tests that line put InSb itself at +0.47 mm/s, and not at zero. How well it ranks similar crystals hasn't been tested.", "Spin–orbit coupling is left out, which can move the gradients at and beside Sb. In our tests it moved some heavy elements' by next to nothing, and Bi's in Bi₂Se₃ by over half.", "The remaining notes are on the crystal's structure and ground state.", "The gap in r²SCAN+rVV10 is typically 20 to 30% too narrow, by our tests.", "With spin–orbit coupling a gap in r²SCAN+rVV10 is usually too narrow, so it needn't be nearer the real one than the gap without."], "structure": {"cell": {"a": 5.892, "c": 27.878}, "sites": [["K", "3a", 0, 0, 0], ["K", "6c", 0, 0, 0.1364], ["K", "6c", 0, 0, 0.2834], ["Cu", "3b", 0, 0, 0.5], ["Sb", "6c", 0, 0, 0.4114]], "relaxed_in": "r²SCAN+rVV10", "starting_structure": "a calculated one from the Materials Project"}, "values": {"sites": {"Sb": {"isomer_shift_mm_per_s": 1.22, "quadrupole_coupling_mm_per_s": -0.34, "Vzz_1e21_V_per_m2": 0.77, "asymmetry": 0, "Vzz_axis": "along c (towards a neighbouring Cu)"}}}, "ground_state": {"method": "r²SCAN+rVV10", "program": "dft", "energy_above_hull_meV_per_atom": 4, "magnetic_order": "none"}, "notes_on_the_results": {"notes": ["By Löwdin's projections, Sb's valence shell holds 1.74 s and 4.71 p electrons, of which the p orbital along the axis of Vzz holds 1.48 electrons, and the two across it 1.61 each on average. These counts move charge from anions to cations, so they compare only between sites with like neighbours, and to about 0.03 electron. In our tests an imbalance of under 0.2 electron followed the gradient poorly. In a few test crystals an s electron was worth about −19 mm/s of shift, and a p electron +1.", "The remaining notes are on the crystal's structure and ground state.", "An estimate puts this formula's other structure higher. It rests on a stored DFT result in the DFT code's r²SCAN, shifted by a fit to the scale of the DFT code's r²SCAN+rVV10. Only the shift depends on a structure that a learned potential relaxed."]}, "run_times": {"this_property": ["r²SCAN+rVV10 single point with electric field gradients (8 atoms, 196 k-points): 15 s on 4 vCPUs (AMD EPYC).", "r²SCAN+rVV10 single point (8 atoms, 196 k-points): 24 s on 4 vCPUs (AMD EPYC).", "Together these used 2.6 vCPU-minutes."]}}